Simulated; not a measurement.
{"formula": "Rb6AuI2Cl3", "space_group": "C2/m", "property": "Bader charges", "method": {"name": "r²SCAN+rVV10, with Bader's analysis of the density", "program": "our DFT code", "known_error": "In our tests on over 100 crystals, our DFT code's and VASP's mean charges of an element differed by 0.01 e in the median, and by about 0.3 e at most, in perchlorates, where our DFT code's match a calculation with all the electrons."}, "notes": ["A Bader charge is not an oxidation state: in a salt it's usually smaller, and in an alloy it also counts how the atoms share the space.", "Our own script averages the atoms' charges, and gives any maximum of the density on a bond between two like atoms of a non-metal or metalloid to those atoms.", "The values leave out spin–orbit coupling.", "The remaining notes are on the crystal's structure and ground state.", "In our tests on compounds of Rh, Ir, Pd, Pt or Au with oxygen or a halogen, the gap in r²SCAN+rVV10 was typically 30 to 50% narrower than HSE06's, which may itself be too wide."], "structure": {"cell": {"a": 21.171, "b": 4.826, "c": 9.727, "beta": 103.97}, "sites": [["Rb", "4i", 0.1596, 0, 0.6001], ["Rb", "4i", 0.1693, 0, 0.0633], ["Rb", "4i", 0.4929, 0, 0.2553], ["Au", "2a", 0, 0, 0], ["I", "4i", 0.334, 0, 0.6685], ["Cl", "2c", 0, 0, 0.5], ["Cl", "4i", 0.3323, 0, 0.1658]], "relaxed_in": "r²SCAN+rVV10", "starting_structure": "a calculated one from the Alexandria database"}, "values": {"mean_charges_e": {"Rb": 0.83, "Au": -0.8, "I": -0.8, "Cl": -0.86}, "mean_basin_volumes_Å3": {"Rb": 29.6, "Au": 53.7, "I": 60.3, "Cl": 41.2}}, "ground_state": {"method": "r²SCAN+rVV10", "program": "our DFT code", "energy_above_hull_meV_per_atom": 35, "magnetic_order": "none"}, "run_times": {"this_property": ["Our DFT code, r²SCAN+rVV10 single point with Bader charges (12 atoms, 96 k-points): 23 s on 16 vCPUs (Intel Xeon)."]}}